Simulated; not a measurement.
{"formula": "Sc2Pd3In2", "space_group": "R-3m", "property": "orbital make-up of the electronic states", "method": {"name": "r²SCAN, with Löwdin's projections of the states", "program": "our DFT code", "known_error": "In our tests on 61 crystals, our DFT code and VASP agreed within 0.05 eV on a centre and 1 point on a share nine times in ten, but another choice of orbitals often changes a share by 10 to 60% of itself, and typically moves a centre by 0.1 eV, or by 0.3 for an early metal's d and 0.7 for a metal's p."}, "notes": ["Our DFT code projects the states on free atoms' orbitals, made orthogonal by Löwdin's method, and our own script averages over energy, so counts and shares are approximate.", "A shell's centre is the mean energy of the middle 80% of its filled states, over all its element's atoms, and its marks are the means around their 10% and 90% points. Its count includes its share of the bonds, so a formally empty shell has one too.", "Energies are from the Fermi level, and states are counted down to −12 eV, or −17 for Sc 3d, In 5s and In 5p. A shell may have gaps between its marks, so its centre is a mean and needn't be a level. Weight in a distant band can pull a mark far out, and the centre too.", "Densities of states are of both spins, and are converged to about 5%, except beside narrow peaks and in dips. Those at the Fermi level are averaged over about 0.1 eV, so beside a steep edge they take in its tail.", "The rest of the states lies in shells that aren't named, such as most elements' outer s, or in no orbital, as between the atoms. Most metals' empty p shells aren't projected on, so their neighbours' counts and shares take in part of that weight.", "The d shell of Sc is wide enough to take in part of the neighbours' states, so its weight in the filled states and at the Fermi level can be too high.", "These states are calculated without spin–orbit coupling, which would split In 5p."], "values": {"filled_shells": {"Sc 3d": {"electrons_per_atom": 1.7, "centre_eV": -2.61, "lower_mark_eV": -5.0, "upper_mark_eV": -0.4}, "Pd 4d": {"electrons_per_atom": 9.3, "centre_eV": -3.78, "lower_mark_eV": -4.8, "upper_mark_eV": -2.6}, "In 5s": {"electrons_per_atom": 1.1, "centre_eV": -6.26, "lower_mark_eV": -8.4, "upper_mark_eV": -2.0}, "In 5p": {"electrons_per_atom": 2.3, "centre_eV": -3.15, "lower_mark_eV": -6.5, "upper_mark_eV": -0.7}}, "states_at_the_fermi_level_per_eV_per_atom": 0.34, "mean_states_per_eV_per_atom_in_ranges_from_the_fermi_level": {"−1.5 to 0 eV": 0.39, "−0.3 to 0 eV": 0.29, "0 to 0.3 eV": 0.49, "0 to 1.5 eV": 0.7}, "shares_at_the_fermi_level_percent": {"Sc 3d": 41, "Pd 4d": 19, "In 5p": 17, "In 5s": 4, "the rest": 20}, "states_at_the_fermi_level_per_eV_per_atom_of_its_element": {"Sc 3d": 0.49, "Pd 4d": 0.15, "In 5s": 0.052, "In 5p": 0.2}}, "structure": {"cell": {"a": 4.664, "c": 21.376}, "sites": [["Sc", "6c", 0, 0, 0.3833], ["Pd", "3a", 0, 0, 0], ["Pd", "6c", 0, 0, 0.256], ["In", "6c", 0, 0, 0.1291]], "relaxed_in": "r²SCAN", "starting_structure": "a calculated one from the Alexandria database"}, "ground_state": {"method": "r²SCAN", "program": "our DFT code", "energy_above_hull_meV_per_atom": 66, "magnetic_order": "none"}, "notes_on_the_results": {"notes": ["Within 1.5 eV of the Fermi level the density of states, per eV and atom and averaged over about 0.1 eV, is highest (1.14) at +1.10 eV. Within 1.5 eV of the Fermi level it is lowest (0.28) at −0.15 eV."]}, "run_times": {"this_property": ["Our DFT code, r²SCAN single point with density of states (7 atoms, 9×9×9 k-mesh, 17×17×17 k-mesh for the density of states): 26 s on 16 vCPUs (AMD EPYC)."]}}